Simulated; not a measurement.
{"formula": "CsBaPdO3", "space_group": "C2/m", "property": "effective masses", "method": {"name": "r²SCAN without spin–orbit coupling or phonons, as the bare bands' conductivity masses, averaged over each edge's carriers at 300 K", "program": "The DFT code and BoltzTraP2 26.3.1"}, "notes": ["A carrier's mass is the harmonic mean over directions.", "The distance to the next band is the least at one k-point, among the states within 0.1 eV of the edge.", "The moments are held in their order, which a real crystal may have lost at 300 K. Another order, even of nearly the same energy, can halve or double a heavy mass.", "Values are capped at 50 mₑ. A heavier mass is only rough, and the interpolation's noise can make it far too light.", "The remaining notes are on the crystal's structure and ground state.", "r²SCAN can choose the wrong magnetic order, or give one to a crystal that really has none."], "caution": "Some of these results are doubtful; see the notes after them.", "structure": {"cell": {"a": 14.257, "b": 4.057, "c": 8.422, "beta": 106.19}, "sites": [["Cs", "4i", 0.1423, 0, 0.0671], ["Ba", "4i", 0.1496, 0, 0.5789], ["Pd", "4i", 0.494, 0, 0.7189], ["O", "4i", 0.0055, 0, 0.3082], ["O", "4i", 0.351, 0, 0.6422], ["O", "4i", 0.3642, 0, 0.2135]], "relaxed_in": "r²SCAN", "starting_structure": "a calculated one from the Alexandria database"}, "values": {"electron_mass_mₑ": 4.3, "electron_masses_by_direction_mₑ": {"along b": 2.4, "along c": 3.7, "normal to the bc plane": "over 50"}, "electron_density_of_states_mass_mₑ": 9.2, "effective_density_of_conduction_states_at_300_K_per_cm3": 7e+20, "distance_to_the_next_conduction_band_of_its_spin_eV": 0.0, "hole_mass_mₑ": 4.7, "hole_masses_by_direction_mₑ": {"along b": 2.4, "along c": 5.0, "normal to the bc plane": "over 50"}, "hole_density_of_states_mass_mₑ": 10, "effective_density_of_valence_states_at_300_K_per_cm3": 8.5e+20, "distance_to_the_next_valence_band_of_its_spin_eV": 0.0}, "ground_state": {"method": "r²SCAN", "program": "dft", "energy_above_hull_meV_per_atom": 81, "magnetic_order": "antiferromagnetic"}, "notes_on_the_results": {"notes": ["Electrons: 2.39 mₑ along b, 3.69 along c and 74 normal to the bc plane, with a harmonic mean of 4.27. Their density-of-states mass, with all bands and valleys, is 9.20 mₑ. At the edge's own wavevector, the next band of its spin lies 0.04 eV higher. Among the states within 0.1 eV of the edge, that vertical distance falls to zero.", "Holes: 2.36 mₑ along b, 4.96 along c and 52 normal to the bc plane, with a harmonic mean of 4.66. Their density-of-states mass, with all bands and valleys, is 10.5 mₑ. At the edge's own wavevector, the next band of its spin lies 0.02 eV lower. Among the states within 0.1 eV of the edge, that vertical distance falls to zero.", "HSE06 puts a band edge in another valley, so the masses may differ from these.", "The gap of these bands, 0.12 eV, is well under HSE06's, 0.96, but HSE06 can overstate the gaps of such compounds, so either may be the nearer.", "The real crystal may be a metal, without these band edges.", "The magnetic cell is twice as large as the crystal's primitive cell. That folds the bands, so the next band can be the same one, brought from another wavevector.", "The remaining notes are on the crystal's structure and ground state.", "In r²SCAN, a gap as narrow as this crystal's is often half the real one, or less."], "on_the_method": {"known_error": "We have no test on magnets or on bands as narrow as its electrons' and holes', whose masses depend strongly on the functional, and whose real carriers often hop as small polarons."}}, "run_times": {"this_property": ["r²SCAN single point with band energies, 6 runs (24 atoms, 240 k-points, spin-polarised): from 55 s (bands at 270 k-points) to 4.8 min (bands at 61 k-points) on 16 vCPUs, summing to 15 min.", "BoltzTraP2, band interpolation and Boltzmann transport (24 atoms, 16 bands, 587 irreducible k-points): 11 s on 4 vCPUs (AMD EPYC).", "Together these used 3.9 vCPU-hours."]}}